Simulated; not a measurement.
{"formula": "CeThPt6", "space_group": "P4/mmm", "property": "Bader charges", "method": {"name": "r²SCAN, with Bader's analysis of the density", "program": "our DFT code", "known_error": "In our tests on over 100 crystals, our DFT code's and VASP's mean charges of an element differed by 0.01 e in the median, and by about 0.3 e at most, in perchlorates, where our DFT code's match a calculation with all the electrons."}, "notes": ["Sites are numbered by element in the order of the structure's list, and are given only where an element's atoms differ by 0.05 e or more.", "A Bader charge is not an oxidation state: in a salt it's usually smaller, and in an alloy it also counts how the atoms share the space.", "Our own script averages the atoms' charges, and gives any maximum of the density on a bond between two like atoms of a non-metal or metalloid to those atoms.", "Electrons between the atoms, as in an electride, count as an atom's unless the density has a maximum there.", "The values leave out spin–orbit coupling.", "The remaining notes are on the crystal's structure and ground state.", "r²SCAN leaves the 4f electron of trivalent Ce at the Fermi level, which can make an insulator a metal. A partly filled 4f shell has several states in r²SCAN, and a calculation can end in one that is up to 0.1 eV per atom above the lowest.", "r²SCAN can give a metal moments that are too large, or that the real one lacks, and can choose the wrong order."], "values": {"mean_charges_e": {"Ce": 1.64, "Th": 1.98, "Pt": -0.6}, "charges_of_unlike_sites_e": {"Pt1": -0.55, "Pt2": -0.65, "Pt3": -0.6}, "mean_basin_volumes_Å3": {"Ce": 16.0, "Th": 17.4, "Pt": 18.9}}, "structure": {"cell": {"a": 4.188, "c": 8.367}, "sites": [["Ce", "1a", 0, 0, 0], ["Th", "1b", 0, 0, 0.5], ["Pt", "1c", 0.5, 0.5, 0], ["Pt", "1d", 0.5, 0.5, 0.5], ["Pt", "4i", 0, 0.5, 0.2482]], "relaxed_in": "r²SCAN", "starting_structure": "a calculated one from the Alexandria database"}, "ground_state": {"method": "r²SCAN", "program": "our DFT code", "energy_above_hull_meV_per_atom": 3, "magnetic_order": "antiferromagnetic"}, "run_times": {"this_property": ["Our DFT code, r²SCAN single point with Bader charges (16 atoms, 288 k-points, spin-polarised): 1.7 min on 16 vCPUs (Intel Xeon)."]}}